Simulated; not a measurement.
{"formula": "Sr8InAl2", "space_group": "Immm", "property": "electric field gradients and quadrupole couplings", "method": {"name": "r²SCAN", "program": "dft", "known_error": "In our tests on 74 crystals, none a known magnet or with a U, 83 quadrupole couplings lay typically 10% from the measured ones, but small ones can be far off, and in four salts with nearly degenerate d orbitals Fe's Mössbauer splittings were mostly 1.6 to 3 times too large."}, "notes": ["The gradients are for atoms at rest. Vzz is the tensor's principal value of largest size. A coupling is the size of eQVzz/h, for the isotope's tabulated quadrupole moment Q (Stone, IAEA, INDC(NDS)-0833, 2021). A site's number counts its element's sites in the structure's order.", "Spin–orbit coupling is left out, which can move the gradients at and beside In. In our tests it moved some heavy elements' by next to nothing, and Bi's in Bi₂Se₃ by over half.", "The gradients are those of the magnetic state, whose order, uneven filling of the orbitals or slight distortion can give a site a gradient or an asymmetry that the structure's symmetry forbids. Where it makes a site's atoms differ, the largest is given. An NQR line leaves out the hyperfine field of that order, which would split it."], "caution": "Some of these results are doubtful; see the notes after them.", "values": {"sites": {"Sr1": {"Vzz_1e21_V_per_m2": -3.04, "asymmetry": 0.52, "isotope": "87Sr", "quadrupole_coupling_size_MHz": 22.4, "highest_NQR_line_MHz": 3.65}, "Sr2": {"Vzz_1e21_V_per_m2": 6.91, "asymmetry": 0.03, "isotope": "87Sr", "quadrupole_coupling_size_MHz": 50.9, "highest_NQR_line_MHz": 8.49}, "Sr3": {"Vzz_1e21_V_per_m2": 1.55, "asymmetry": 0.69, "isotope": "87Sr", "quadrupole_coupling_size_MHz": 11.4, "highest_NQR_line_MHz": 1.83}, "In": {"Vzz_1e21_V_per_m2": -2.14, "asymmetry": 0.6, "isotope": "115In", "quadrupole_coupling_size_MHz": 39.9, "highest_NQR_line_MHz": 6.45}, "Al": {"Vzz_1e21_V_per_m2": 1.1, "asymmetry": 0.82, "Vzz_axis": "along b", "isotope": "27Al", "quadrupole_coupling_size_MHz": 3.9, "highest_NQR_line_MHz": 1.06}}}, "structure": {"cell": {"a": 5.652, "b": 8.928, "c": 17.025}, "sites": [["Sr", "4g", 0, 0.3035, 0], ["Sr", "4i", 0, 0, 0.1496], ["Sr", "8l", 0, 0.2196, 0.3416], ["In", "2b", 0, 0.5, 0.5], ["Al", "4j", 0.5, 0, 0.3115]], "relaxed_in": "r²SCAN", "starting_structure": "a calculated one from the Alexandria database"}, "ground_state": {"method": "r²SCAN", "program": "dft", "energy_above_hull_meV_per_atom": 88, "magnetic_order": "ferromagnetic", "kind_of_order_is_decided_in_this_method": false}, "notes_on_the_results": {"notes": ["By Löwdin's projections, Al's p orbital along the axis of Vzz holds 0.83 electrons, and the two across it 0.90 each on average. These counts move charge from anions to cations, so they compare only between sites with like neighbours, and to about 0.03 electron. In our tests an imbalance of under 0.2 electron followed the gradient poorly.", "At Sr1, Sr2, Sr3 and In, a coarser mesh of k-points may change the gradient by up to a quarter, or by 0.04 × 10²¹ V/m² where it is small.", "Where the asymmetry is near 1, Vzz's sign and axis say little.", "The remaining notes are on the crystal's structure and ground state.", "The magnetic order is undecided, since a rougher run with opposed spins, which are slight within the atomic spheres, ended near or below parallel spins and wasn't followed up. DFT often gives a metal weak moments that the real one lacks, so this one's may not be real."]}, "run_times": {"this_property": ["r²SCAN single point with electric field gradients, 2 runs (11 atoms, spin-polarised): 30 s (192 k-points) and 1.8 min (480 k-points) on 16 vCPUs (Intel Xeon).", "r²SCAN single point (11 atoms, 192 k-points, spin-polarised): 24 s on 16 vCPUs (AMD EPYC).", "Together these used 43 vCPU-minutes."]}}